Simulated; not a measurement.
{"material": "Nb₃Ge on c-BN(001)", "family": "contacts to nitride semiconductors", "design": {"semiconductor": "c-BN", "face": "(001)", "contact": "Nb3Ge"}, "name": "Nb₃Ge on c-BN(001)", "semiconductor": "c-BN", "semiconductor_face": "(001)", "contact": "Nb3Ge", "contact_structure": "A15", "contact_space_group": "Pm-3n", "spin": "none, so any magnetic order is left out", "terminating_element": null, "segregated_element": null, "method": "Periodic cells of alternating semiconductor and contact, each with two interfaces and its own orientation of the contact, which takes the strain. The learned potential PET-MAD chose each cell's endings and arrangement. Our DFT code then relaxed all but the semiconductor's middle in r²SCAN (PAW, 480 eV). A barrier joins r²SCAN's Fermi level to the bulk's HSE06 band edges through the electrostatic potential in that middle, with spin–orbit coupling in the valence edge. It and the interface energy are means of the cell's two interfaces. The interface energy is against the bulk semiconductor and the strained contact, whose strain energy is the learned potential's, at the chemical potentials given, which are in the middle of any range that is left free, and against the pure element for any added atoms. That with no reservoir has each cell at the potentials that favour it least, of those that the two crystals allow. A relaxation has settled once its forces are under 0.12 eV/Å and the next step promises under 0.03 eV, or once they are under 0.35 eV/Å and two steps have gained under 0.03 eV.", "check_against_measurements": {"summary": "This method failed its comparison with measurements on such contacts. Against published electron barriers of 13 contacts on GaN and AlN, it was 1.16 eV off (root mean square), though studies of n-type and p-type layers differ by more than that among themselves. Within one study, the difference between two contacts was 1.00 eV off, which is worse than the 0.42 eV of predicting none. AlGaN₂, BN, most compounds and interface energies are unchecked. That comparison came before the search was made to favour stoichiometric faces, and a rerun of most of its cases was still worse than predicting none. The calculated gaps of GaN and AlN are 3.15 and 5.61 eV, against a measured 3.43 (Liu et al., MRS Proceedings) and 6.02 (Physical Review B 82, 075208, 2010). So these values are this method's, and aren't known to be a real contact's.", "properties": {}}, "notes": ["with one cell, the barrier is that of the arrangement found, and another search could give a different one", "every interface is clean and at 0 K; the search lets the outer 3 to 4 Å of each crystal mix, which for a reactive metal can take up most or all of the contact, as that may be only 11 Å thick", "the search is short and can miss the lowest arrangement, and the barriers have no image lowering or band bending", "the k-mesh is shifted to leave out the zone's centre, so states at a band's very edge aren't sampled; a negative barrier means that the Fermi level lies in the band, and its size is rough", "VASP supplied the band edges' small steps from the k-mesh to the true extrema, and the spin–orbit shift", "in choosing the cells, any more or less N than a stoichiometric face has was priced at whichever end of the semiconductor's range of chemical potentials favours it least"], "electron_barrier_eV": 3.43, "hole_barrier_eV": 2.35, "hse06_band_gap_eV": 5.78, "interface_energy_J_per_m2": 3.14, "interface_energy_with_no_reservoir_J_per_m2": 3.21, "values_are": "means over the cells", "cells_without_a_result": 0, "barrier_standard_error_eV": 0.95, "barrier_standard_error_is": "from the difference between a cell's two interfaces", "chemical_potentials_against_the_elements_eV": {"B": -1.32, "N": -1.32, "Nb": -0.22, "Ge": -0.67}, "cells": [{"contact_face": "(100)", "contact_strains_percent": [-0.7, -0.7], "area_angstrom2": 26.1, "formula": "B38Ge7N38Nb20", "electron_barrier_eV": 3.43, "hole_barrier_eV": 2.35, "interface_energy_J_per_m2": 3.14, "rough_electron_barriers_at_the_semiconductors_upper_and_lower_faces_from_the_field_in_its_middle_eV": [2.48, 4.38], "k_mesh": [6, 6, 1], "largest_force_eV_per_angstrom": 0.146, "relaxation_settled": true, "thickest_mixed_layer_angstrom": 0.0, "contact_atoms": 27, "contact_atoms_over_3.6_angstrom_from_the_semiconductors": 19, "structure_from_the_learned_potential": {"lattice_angstrom": [[5.11, 0.0, 0.0], [0.0, 5.11, 0.0], [2.551, -1.255, 34.821]], "species": ["Nb", "Nb", "Ge", "Nb", "Ge", "Nb", "Nb", "B", "B", "N", "N", "N", "N", "B", "B", "B", "B", "N", "N", "N", "N", "B", "B", "B", "B", "N", "N", "N", "N", "B", "B", "B", "B", "N", "N", "N", "N", "B", "B", "B", "B", "N", "N", "N", "N", "B", "B", "B", "B", "N", "N", "N", "N", "B", "B", "B", "B", "N", "N", "N", "N", "B", "B", "B", "B", "N", "N", "N", "N", "B", "B", "B", "B", "N", "N", "N", "N", "B", "B", "B", "B", "N", "N", "Nb", "Ge", "Nb", "Nb", "Nb", "Nb", "Ge", "Nb", "Ge", "Nb", "Nb", "Nb", "Nb", "Ge", "Nb", "Nb", "Ge", "Nb", "Nb", "Nb"], "cartesian_positions_angstrom": [[3.838, 3.813, -10.931], [3.835, 1.304, -10.926], [1.28, 2.558, -10.775], [1.28, 0.004, -9.309], [3.833, 5.108, -8.679], [2.544, 2.554, -8.104], [0.017, 2.553, -8.103], [0.232, -0.0, -7.105], [2.314, -0.001, -7.104], [0.013, 3.854, -6.312], [2.539, 1.256, -6.313], [2.538, 3.854, -6.313], [0.013, 1.257, -6.312], [3.831, 3.835, -5.438], [3.832, 1.276, -5.438], [1.277, 3.809, -5.409], [1.277, 1.302, -5.409], [3.832, 2.555, -4.523], [3.833, -0.0, -4.507], [1.278, 5.11, -4.5], [1.277, 2.555, -4.498], [2.559, 2.555, -3.612], [2.556, 0.0, -3.612], [5.106, 2.555, -3.612], [5.111, 0.0, -3.612], [2.555, 3.832, -2.71], [2.555, 1.278, -2.71], [5.11, 3.832, -2.71], [5.11, 1.278, -2.71], [3.832, 1.278, -1.807], [3.832, 3.832, -1.807], [1.278, 1.278, -1.807], [1.278, 3.832, -1.807], [3.832, 2.555, -0.903], [3.832, 5.11, -0.903], [1.278, 2.555, -0.903], [1.278, 5.11, -0.903], [0.0, 0.0, 0.0], [0.0, 2.555, 0.0], [2.555, 0.0, 0.0], [2.555, 2.555, 0.0], [0.0, 1.278, 0.903], [0.0, 3.832, 0.903], [2.555, 1.278, 0.903], [2.555, 3.832, 0.903], [1.278, 3.832, 1.807], [1.278, 1.278, 1.807], [3.832, 3.832, 1.807], [3.832, 1.278, 1.807], [1.278, 5.11, 2.71], [1.278, 2.555, 2.71], [3.832, 5.11, 2.71], [3.832, 2.555, 2.71], [2.556, 2.554, 3.609], [2.555, 0.0, 3.606], [0.0, 2.554, 3.609], [0.002, -0.0, 3.606], [5.111, 3.835, 4.508], [2.556, 3.836, 4.508], [0.001, 1.273, 4.513], [2.555, 1.273, 4.514], [3.834, 3.84, 5.402], [1.28, 3.837, 5.404], [3.834, 1.269, 5.408], [1.279, 1.275, 5.411], [3.834, 2.559, 6.29], [1.278, 2.563, 6.307], [1.28, 5.104, 6.32], [3.835, 5.103, 6.327], [2.573, 2.563, 7.181], [5.094, 2.563, 7.181], [0.018, 5.101, 7.228], [2.544, 5.101, 7.228], [2.554, 1.286, 8.091], [0.005, 1.286, 8.091], [5.106, 3.822, 8.139], [2.564, 3.823, 8.14], [1.28, 1.63, 8.926], [1.28, 3.447, 8.938], [3.835, 1.286, 8.979], [3.836, 3.833, 9.072], [3.834, 0.03, 9.916], [3.836, 2.547, 9.926], [2.523, 1.308, 11.137], [1.279, 3.91, 11.142], [0.031, 1.3, 11.142], [3.833, 3.86, 11.87], [1.275, 2.578, 13.601], [1.276, 0.041, 13.617], [3.83, 1.3, 13.635], [3.829, 3.856, 14.806], [1.274, 3.859, 16.194], [5.1, 1.304, 16.171], [2.559, 1.304, 16.174], [3.831, 3.859, 17.452], [1.276, 2.585, 18.77], [3.829, 1.304, 18.782], [1.275, 0.023, 18.772], [3.832, 3.858, 20.085], [1.276, 3.86, 21.344], [5.099, 1.303, 21.396], [2.565, 1.303, 21.397], [3.832, 3.859, 22.724]]}, "structure_relaxed_in_r2scan": {"lattice_angstrom": [[5.11, 0.0, 0.0], [0.0, 5.11, 0.0], [2.553, -1.272, 34.757]], "species": ["Nb", "Nb", "Ge", "Nb", "Ge", "Nb", "Nb", "B", "B", "N", "N", "N", "N", "B", "B", "B", "B", "N", "N", "N", "N", "B", "B", "B", "B", "N", "N", "N", "N", "B", "B", "B", "B", "N", "N", "N", "N", "B", "B", "B", "B", "N", "N", "N", "N", "B", "B", "B", "B", "N", "N", "N", "N", "B", "B", "B", "B", "N", "N", "N", "N", "B", "B", "B", "B", "N", "N", "N", "N", "B", "B", "B", "B", "N", "N", "N", "N", "B", "B", "B", "B", "N", "N", "Nb", "Ge", "Nb", "Nb", "Nb", "Nb", "Ge", "Nb", "Ge", "Nb", "Nb", "Nb", "Nb", "Ge", "Nb", "Nb", "Ge", "Nb", "Nb", "Nb"], "cartesian_positions_angstrom": [[3.834, 3.832, -10.966], [3.834, 1.278, -10.965], [1.279, 2.555, -10.804], [1.279, -0.0, -9.356], [3.834, 5.109, -8.709], [2.581, 2.555, -8.078], [-0.022, 2.555, -8.078], [0.251, -0.0, -7.092], [2.308, -0.0, -7.092], [0.015, 3.861, -6.315], [2.544, 1.249, -6.316], [2.544, 3.861, -6.315], [0.015, 1.249, -6.315], [3.834, 3.837, -5.44], [3.834, 1.273, -5.441], [1.279, 3.804, -5.412], [1.279, 1.305, -5.412], [3.834, 2.554, -4.528], [3.83, -0.0, -4.512], [1.275, 5.11, -4.503], [1.278, 2.555, -4.505], [2.559, 2.555, -3.617], [2.552, 0.0, -3.617], [5.108, 2.555, -3.617], [5.109, 0.0, -3.617], [2.555, 3.832, -2.71], [2.555, 1.278, -2.71], [5.11, 3.832, -2.71], [5.11, 1.278, -2.71], [3.832, 1.278, -1.807], [3.832, 3.832, -1.807], [1.278, 1.278, -1.807], [1.278, 3.832, -1.807], [3.832, 2.555, -0.903], [3.832, 5.11, -0.903], [1.278, 2.555, -0.903], [1.278, 5.11, -0.903], [0.0, 0.0, 0.0], [0.0, 2.555, 0.0], [2.555, 0.0, 0.0], [2.555, 2.555, 0.0], [0.0, 1.278, 0.903], [0.0, 3.832, 0.903], [2.555, 1.278, 0.903], [2.555, 3.832, 0.903], [1.278, 3.832, 1.807], [1.278, 1.278, 1.807], [3.832, 3.832, 1.807], [3.832, 1.278, 1.807], [1.278, 5.11, 2.71], [1.278, 2.555, 2.71], [3.832, 5.11, 2.71], [3.832, 2.555, 2.71], [2.556, 2.558, 3.605], [2.556, 0.004, 3.605], [-0.001, 2.559, 3.605], [-0.001, 0.005, 3.606], [5.109, 3.837, 4.511], [2.558, 3.836, 4.511], [-0.001, 1.283, 4.518], [2.56, 1.281, 4.517], [3.833, 3.836, 5.409], [1.278, 3.842, 5.402], [3.834, 1.28, 5.418], [1.28, 1.281, 5.407], [3.833, 2.566, 6.324], [1.278, 2.568, 6.305], [1.279, 5.109, 6.315], [3.834, 5.104, 6.326], [2.546, 2.564, 7.208], [5.119, 2.564, 7.207], [0.008, 5.11, 7.215], [2.55, 5.11, 7.215], [2.539, 1.284, 8.098], [0.015, 1.285, 8.098], [5.124, 3.834, 8.155], [2.539, 3.834, 8.155], [1.277, 1.289, 8.97], [1.277, 3.826, 9.008], [3.832, 1.282, 9.013], [3.832, 3.839, 9.095], [3.832, 0.02, 9.927], [3.832, 2.549, 9.924], [2.502, 1.29, 11.11], [1.277, 3.846, 11.118], [0.052, 1.29, 11.11], [3.832, 3.848, 11.88], [1.277, 2.548, 13.568], [1.277, 0.017, 13.575], [3.832, 1.277, 13.618], [3.832, 3.833, 14.759], [1.277, 3.836, 16.111], [5.105, 1.281, 16.129], [2.559, 1.281, 16.129], [3.832, 3.839, 17.389], [1.277, 2.568, 18.692], [3.832, 1.283, 18.71], [1.277, -0.002, 18.695], [3.832, 3.838, 20.003], [1.277, 3.837, 21.246], [5.098, 1.282, 21.311], [2.566, 1.282, 21.311], [3.832, 3.838, 22.632]]}}], "notes_on_the_results": {"notes": ["the search could add or remove atoms at the chemical potentials given, as if from a reservoir, and the interface energy includes what that gained; had the two crystals been their only source, with pure elements left over, the same cells would give 3.21 J/m², or less if those elements reacted in turn"]}, "run_times": ["structure search with the learned potential PET-MAD (103 atoms): 690 s on 16 vCPUs (AMD EPYC).", "r²SCAN relaxation in our DFT code (103 atoms): 357 s on 16 vCPUs (AMD EPYC).", "r²SCAN single point in our DFT code (103 atoms): 395 s on 16 vCPUs (AMD EPYC)."]}